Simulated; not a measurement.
{"fragment": "Al(CH3)2F", "formula": "AlC2H6F", "face": "Mo(111)", "about": "Part of a network of reactions for the thermal atomic layer deposition of Mo on itself. The slab was cut from the crystal at rev-vdW-DF2's lattice (a = 3.149 Å), and is 9.7 Å thick, with its lowest 50% of atoms held. In rev-vdW-DF2 its surface energy is 8% above that of the lowest face that was tried, (110). In rev-vdW-DF2's tests of this slab with Cl, CO and an adatom, a finer k-mesh than the energies' moved an energy of adsorption by up to 0.03 eV (1.5%), a wider cell (where the site was the same) by 0.010 eV (0.6%), and more held layers by 0.06 eV (3.7%), where the percentages are of those energies' mean size.", "method": "Plane-wave PAW DFT. rev-vdW-DF2 made the structures and vibrations, from starts that learned potentials proposed, and r²SCAN+rVV10, optB88-vdW and RPBE are single points on those structures. optB88-vdW is close kin to rev-vdW-DF2, so their agreement shows little, and RPBE has no dispersion, so it binds large fragments too weakly. A star marks what is adsorbed. Each fragment is alone in its cell on a clean face, where a film that grows is crowded and rough. Energies are electronic, with no zero-point energy unless they say so. The slab is Mo84, with its lowest 42 atoms held, in a cell of 1.20 nm² by 27.5 Å, with a dipole correction. Its k-mesh is 2×2 shifted for structures and 3×3 shifted for energies, which are extrapolated from a Gaussian smearing of 0.2 eV. Each energy had a search for lower electronic states. rev-vdW-DF2's also tested for a magnet, and the other methods have spin only where it found one. Free molecules and solids were relaxed in rev-vdW-DF2 too, in cells and meshes of their own, and each method has one cutoff for them and the slab. Atoms count as bonded within 1.22 times the sum of their covalent radii plus 0.1 Å, and hollows of different stacking aren't told apart. Wavenumbers are with the slab held still, so by the reduced mass the stretch of a bond to one of its atoms is too low, by up to about half where that atom is much the lighter.", "search": "The learned potential PET-MAD relaxed 112 starts, which were made by docking it at random sites. It then tried 64 changes to the lowest. Another learned potential relaxed 144 more starts. DFT relaxed 2 of the proposed structures.", "known_errors": ["Against 9 binding energies of H, O and small molecules on Ru, Rh and Ir, derived from measurements, the mean absolute error was 0.33 eV (29% of the mean size) in rev-vdW-DF2, 0.49 (43%) in r²SCAN+rVV10, 0.33 (29%) in optB88-vdW and 0.29 (25%) in RPBE. In rev-vdW-DF2, all of them were too strong. RPBE's error is mostly that of NH₃ and two alkanes, which it binds too weakly or not at all. In rev-vdW-DF2, 7 differences between them of over 0.2 eV (0.61 on average) were 25% off, and 100% had the right sign. So rev-vdW-DF2 missed our pass mark (0.2 eV and 25%, with differences under 50% off and 85% right in sign). Trends between faces are barely tested. No measured case had a halogen, a precursor or a large ligand, or was on Mo or a compound.", "In all 26 whole reactions that were checked against tabulated enthalpies (of metal halides, carbonyls and RuO₄), all four methods put the way from the gaseous precursor to the film too far uphill, by a mean 1.6 to 1.9 eV a molecule (47% to 57% of the mean size). Their spread doesn't show this error, and how it's shared among the steps is unknown.", "A random 75 early fragments were searched again, about three times as hard and from another seed. In rev-vdW-DF2 that found a state over 0.1 eV lower (3% of a mean formation energy) in 6 of them, by at most 0.8 eV. The larger ones among them had had about 50 to 65 starts on PET-MAD, where later ones have 112."], "first_starts_that_became_something_else_on_PET-MAD": {"Al(CH3)F* + CH3*": 6}, "adsorption_energy_eV": {"reaction": "Al(CH3)2F(g) → Al(CH3)2F*", "rev-vdW-DF2": -3.02, "r²SCAN+rVV10": -3.58, "optB88-vdW": -2.91, "RPBE": -1.97, "range": "1.61 eV, 56% of their mean size (0.67 eV without RPBE)", "signs": "agree"}, "formation_energy_eV": {"reaction": "Al(solid) + 2 CH4(g) + HF(g) → Al(CH3)2F* + 1.5 H2(g)", "rev-vdW-DF2": -3.12, "r²SCAN+rVV10": -3.57, "optB88-vdW": -3.24, "RPBE": -1.93, "range": "1.64 eV, 55% of their mean size (0.45 eV without RPBE)", "signs": "agree"}, "desorption": {"about": "Whole, by detailed balance with an ideal gas, assuming that every collision sticks with no barrier, on 15 sites a nm². It may react sooner. The adsorbate's atoms vibrate harmonically on a rigid slab, with imaginary modes and those under 50 cm⁻¹ raised to that, which understates the entropy of what is loosely bound.", "°C": [200, 300, 400], "rev-vdW-DF2_zero_point_change_on_adsorbing_eV": -0.01, "free_energy_of_adsorption_at_10_Pa_eV": {"rev-vdW-DF2": [-1.6, -1.3, -1.01], "r²SCAN+rVV10": [-2.16, -1.86, -1.57], "optB88-vdW": [-1.48, -1.18, -0.89], "RPBE": [-0.54, -0.25, 0.04]}, "log10_rate_constant_per_s": {"rev-vdW-DF2": [-13.0, -7.5, -3.7], "r²SCAN+rVV10": [-19.0, -12.4, -7.9], "optB88-vdW": [-11.8, -6.5, -2.8], "RPBE": [-1.8, 1.7, 4.2], "range": [17.2, 14.1, 12.1], "range_without_RPBE": [7.2, 5.9, 5.1]}}, "in_rev-vdW-DF2": {"bonded": "Al to 7 Mo; C to 1 Mo (×2); F to 1 Mo", "bonds_to_the_slab_Å": {"Al1–Mo(s)": [2.69, 2.72, 2.72, 2.95, 3.09, 3.22, 3.23], "C2–Mo(s)": [2.29], "C6–Mo(s)": [2.29], "F10–Mo(s)": [2.21]}, "own_bonds_Å": {"Al1–C2": 2.17, "Al1–C6": 2.17, "Al1–F10": 1.81}, "bader_charge_e": -0.3, "bader_charges_e": {"Al1": 1.83, "C2": -0.71, "C6": -0.71, "F10": -0.86}, "work_function_eV": {"clean": 4.27, "with_it": 3.96}, "d_band_centre_of_the_bonded_atoms_when_clean_eV": -0.17, "largest_move_of_a_slab_atom_Å": 0.11, "wavenumbers_cm-1": "77 121 130 164 171 191 212 226 268 274 331 410 424 505 516 580 588 610 1160 1174 1359 1370 1373 1384 2828 2840 2927 2932 2964 2973", "poses_and_their_eV_above_it_on_the_structures_mesh": [["Al to 7 Mo; C to 1 Mo (×2); F to 1 Mo", 0.0], ["Al to 4 Mo; C to 1 Mo (×2); F to 1 Mo", 0.74]], "structure_Å": "Al1 0.00 0.00 1.16; C2 -0.74 1.69 2.30; H3 -0.04 2.50 2.59; H4 -1.78 2.09 2.28; H5 -0.76 0.98 3.14; C6 1.79 -0.45 2.30; H7 2.28 -1.46 2.33; H8 2.54 0.33 2.52; H9 1.10 -0.47 3.16; F10 -1.05 -1.24 1.97; Mo(s) -0.07 -0.10 -1.53; Mo(s) -2.59 0.40 -0.72; Mo(s) 0.77 -2.52 -0.72; Mo(s) 1.61 1.85 -0.72; Mo(s) -0.91 2.34 0.11; Mo(s) 2.45 -0.56 0.11; Mo(s) -1.79 -2.07 0.07"}, "run_times": ["a search for a fragment's poses with the learned potential PET-MAD (94 atoms): 410 s on 16 vCPUs (AMD EPYC).", "relaxations with a learned potential, and not DFT (94 atoms): 29 s on one shared H100.", "rev-vdW-DF2 relaxation of a slab, 3 runs (84 to 94 atoms): 71 to 247 s each on 16 vCPUs (Intel Xeon).", "rev-vdW-DF2 single point on a slab, with a search for lower electronic states, 3 runs (84 to 94 atoms): 73 to 924 s each on 16 vCPUs (AMD EPYC, Intel Xeon).", "r²SCAN+rVV10 single point on a slab, with a search for lower electronic states, 2 runs (84 to 94 atoms): 220 to 311 s each on 16 vCPUs (AMD EPYC, Intel Xeon).", "optB88-vdW single point on a slab, with a search for lower electronic states, 2 runs (84 to 94 atoms): 70 to 178 s each on 16 vCPUs (AMD EPYC, Intel Xeon).", "RPBE single point on a slab, with a search for lower electronic states, 2 runs (84 to 94 atoms): 68 to 80 s each on 16 vCPUs (AMD EPYC).", "rev-vdW-DF2 force constants of an adsorbate by finite differences in the DFT code, 2 runs (94 atoms): 693 to 947 s each on 16 vCPUs (AMD EPYC, Intel Xeon)."]}